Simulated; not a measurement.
{"formula": "CsRbGeTe2Se", "space_group": "C2/m", "property": "electric field gradients and quadrupole couplings", "method": {"name": "r²SCAN+rVV10", "program": "dft", "known_error": "In our tests on 74 crystals, 83 quadrupole couplings of various elements lay typically 10% from the measured ones, and within 25% four times in five, though small ones can be far off."}, "notes": ["The gradients are for atoms at rest. Vzz is the tensor's principal value of largest size. A coupling is the size of eQVzz/h, for the isotope's tabulated quadrupole moment Q (Stone, IAEA, INDC(NDS)-0833, 2021). A site's number counts its element's sites in the structure's order.", "Spin–orbit coupling is left out, which can move the gradients at and beside Te. In our tests it moved some heavy elements' by next to nothing, and Bi's in Bi₂Se₃ by over half.", "The remaining notes are on the crystal's structure and ground state.", "The gap in r²SCAN+rVV10 is typically 20 to 30% too narrow, by our tests.", "With spin–orbit coupling a gap in r²SCAN+rVV10 is usually too narrow, so it needn't be nearer the real one than the gap without."], "structure": {"cell": {"a": 14.941, "b": 7.486, "c": 10.898, "beta": 127.46}, "sites": [["Cs", "4i", 0.2185, 0, 0.8378], ["Rb", "4i", 0.4146, 0, 0.6511], ["Ge", "4i", 0.1152, 0, 0.1834], ["Te", "4i", 0.1035, 0, 0.4046], ["Te", "4i", 0.31, 0, 0.253], ["Se", "4g", 0, 0.2404, 0]], "relaxed_in": "r²SCAN+rVV10", "starting_structure": "a calculated one from the Open Quantum Materials Database"}, "values": {"sites": {"Cs": {"Vzz_1e21_V_per_m2": 5.11, "asymmetry": 0.52, "isotope": "133Cs", "quadrupole_coupling_size_MHz": 0.424, "highest_NQR_line_MHz": 0.088}, "Rb": {"Vzz_1e21_V_per_m2": 2.4, "asymmetry": 0.48, "Vzz_axis": "at 30° to its shortest bond (to Te)", "isotope": "87Rb", "quadrupole_coupling_size_MHz": 7.76, "highest_NQR_line_MHz": 4.02}, "Ge": {"Vzz_1e21_V_per_m2": -7.63, "asymmetry": 0.7, "isotope": "73Ge", "quadrupole_coupling_size_MHz": 36.2, "highest_NQR_line_MHz": 5.78}, "Te1": {"Vzz_1e21_V_per_m2": 66.7, "asymmetry": 0.08}, "Te2": {"Vzz_1e21_V_per_m2": 63.9, "asymmetry": 0.07}, "Se": {"Vzz_1e21_V_per_m2": -34.5, "asymmetry": 0.4}}}, "ground_state": {"method": "r²SCAN+rVV10", "program": "dft", "energy_above_hull_meV_per_atom": 19, "magnetic_order": "none"}, "run_times": {"this_property": ["r²SCAN+rVV10 single point with electric field gradients (12 atoms, 96 k-points): 16 s on 16 vCPUs (Intel Xeon)."]}}